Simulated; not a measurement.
{"formula": "LiSeH·H2O", "space_group": "C2/m", "property": "electric field gradients and quadrupole couplings", "method": {"name": "r²SCAN+rVV10", "program": "dft", "known_error": "In our tests on 74 crystals, 83 quadrupole couplings of various elements lay typically 10% from the measured ones, and within 25% four times in five, though small ones can be far off."}, "notes": ["The gradients are for atoms at rest. Vzz is the tensor's principal value of largest size. A coupling is the size of eQVzz/h, for the isotope's tabulated quadrupole moment Q (Stone, IAEA, INDC(NDS)-0833, 2021). A site's number counts its element's sites in the structure's order.", "Our tests had no ²H. Where water or a CH₃, NH₃ or NH₄ group turns, a measured coupling is an average, and can be far smaller.", "The remaining notes are on the crystal's structure and ground state.", "The gap in r²SCAN+rVV10 is typically 20 to 30% too narrow, by our tests."], "caution": "Some of these results are doubtful; see the notes after them.", "values": {"sites": {"Li": {"Vzz_1e21_V_per_m2": -0.127, "asymmetry": 0.3, "Vzz_axis": "at 26° to its shortest bond (to O)", "isotope": "7Li", "quadrupole_coupling_size_MHz": 0.123, "highest_NQR_line_MHz": 0.063}, "O": {"Vzz_1e21_V_per_m2": -11.6, "asymmetry": 0.93, "isotope": "17O", "quadrupole_coupling_size_MHz": 7.15, "highest_NQR_line_MHz": 1.91}, "H1": {"Vzz_1e21_V_per_m2": 1.69, "asymmetry": 0.02, "isotope": "2H", "quadrupole_coupling_size_MHz": 0.116, "highest_NQR_line_MHz": 0.088}, "H2": {"Vzz_1e21_V_per_m2": 3.21, "asymmetry": 0.09, "isotope": "2H", "quadrupole_coupling_size_MHz": 0.222, "highest_NQR_line_MHz": 0.172}, "Se": {"Vzz_1e21_V_per_m2": 36.6, "asymmetry": 0.07}}}, "structure": {"cell": {"a": 9.033, "b": 9.227, "c": 3.718, "beta": 103.25}, "sites": [["Li", "4g", 0, 0.1687, 0], ["O", "4h", 0, 0.263, 0.5], ["H", "4i", 0.2906, 0, 0.8236], ["H", "8j", 0.0877, 0.3297, 0.5735], ["Se", "4i", 0.2357, 0, 0.1668]], "relaxed_in": "r²SCAN+rVV10", "starting_structure": "a calculated one, made by putting other elements into a structure from the Materials Project or the Crystallography Open Database and relaxing it with the learned potential PET-OMat"}, "ground_state": {"method": "r²SCAN+rVV10", "program": "dft", "energy_above_hull_meV_per_atom": 0, "magnetic_order": "none"}, "notes_on_the_results": {"notes": ["Where the asymmetry is near 1, Vzz's sign and axis say little."]}, "run_times": {"this_property": ["r²SCAN+rVV10 single point with electric field gradients (12 atoms, 256 k-points): 7 s on 16 vCPUs (Intel Xeon)."]}}